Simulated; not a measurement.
{"formula": "Cu2ZnSiTe4", "space_group": "I-42m", "property": "point defect", "of": {"defect": "Li on Zn's site"}, "method": {"name": "HSE06 supercell at one k-point, with the atoms relaxed from where r²SCAN+rVV10 left them after a search in PBEsol, and corrected for its size, with r²SCAN+rVV10's changes of energy in a larger supercell of 128 atoms", "program": "VASP 6.6.1, with our DFT code for the band gap and the permittivities, and pydefect 0.10.1 for the correction", "known_error": "Only two deep acceptors' levels were checked, which were 0.06 and 0.13 eV deeper than measured; those tests had no larger supercell and no relaxation in the hybrid."}, "notes": ["Charges from +1 to −1 were calculated, in a supercell of 48 atoms whose images lie 11.1 Å apart. There, at one mean-value k-point, away from Γ, VASP relaxed seven defect structures with PBEsol, and then, with r²SCAN+rVV10, the best at each charge that the defect held. A relaxation stops, often at its first step in the second functional, once it is predicted to gain under 4 meV more in the first or 8 meV in the second, and that gain is counted. One that runs out of steps may have up to 50 meV left. The size correction (after Kumagai and Oba) uses a static permittivity of 12.6 to 12.7 by axis.", "Only the nearest neighbours are listed, so longer bonds may be left out.", "A shallow level's depth isn't the hybrid's own, since the model takes its mass and permittivity from the study in r²SCAN.", "The remaining notes are on the crystal's structure and ground state.", "r²SCAN+rVV10 puts Cu's and Ag's filled d levels too high, so such a compound's gap is typically 0.6 to 1.1 eV too narrow, and can close.", "With spin–orbit coupling a gap in r²SCAN+rVV10 is usually too narrow, so it needn't be nearer the real one than the gap without."], "caution": "Some of these results are doubtful; see the notes after them.", "structure": {"cell": {"a": 5.947, "c": 11.842}, "sites": [["Cu", "4d", 0, 0.5, 0.25], ["Zn", "2a", 0, 0, 0], ["Si", "2b", 0, 0, 0.5], ["Te", "8i", 0.2422, 0.2422, 0.3703]], "relaxed_in": "r²SCAN+rVV10", "starting_structure": "a calculated one from the Materials Project"}, "values": {"host_band_gap_eV": 1.14, "stable_charges": [0, -1], "transition_levels": [{"charges": "0/-1", "above_valence_band_eV": 0.04, "below_conduction_band_eV": 1.1, "kind": "shallow acceptor"}]}, "ground_state": {"method": "r²SCAN+rVV10", "program": "our DFT code", "energy_above_hull_meV_per_atom": 11, "magnetic_order": "none"}, "notes_on_the_results": {"notes": ["VASP then relaxed the perfect cell and two of the defect's structures in HSE06, on the same lattice but without dispersion forces. The perfect cell's atoms moved by up to 0.03 Å, which gained 0.09 eV, and the defect's structures were given the same moves beforehand. The valence-band top is the perfect cell's highest level, moved by r²SCAN's step from its k-point to the true top. The gap of 1.14 eV is HSE06's by our DFT code on r²SCAN's structure, plus the 0.11 eV by which relaxing widened it at the cell's k-point. These values leave out spin–orbit coupling, which narrows the ground state's gap by 0.17 eV.", "With r²SCAN+rVV10, VASP also relaxed the states that are stable or nearly so in a larger supercell, of 128 atoms whose images lie 16.8 Å apart, and corrected them likewise. That changed their energies by +0.02 eV at −1. HSE06 wasn't run in that cell, and its energies at those charges are given the same changes.", "As the Fermi level rises through the gap, the defect's charge goes from 0 to −1. (0/−1) is shallow: no deeper state of its hole was found, and a hydrogen-like model with a calculated band mass of 0.46 free-electron masses binds it by roughly 0.039 eV. No positive state was found to be stable in the gap.", "Counting from the valence-band top, the study from r²SCAN+rVV10's energies, in HSE06's gap of 1.03 eV on r²SCAN's structure, has (0/−1) shallow, about 0.039 eV from the valence-band top by a hydrogen-like model.", "At a charge of −1, it has 4 Te at 2.69 Å, where Zn had 4 Te at 2.66 Å.", "In HSE06 some of the charge is in a band at a charge of 0, so that state is left out.", "The defect's own relaxation in HSE06 gained 0.01 eV at −1.", "These further numbers aren't settled. A state at a charge of 0 isn't counted, since some of the charge is in a band. If it is counted, then by HSE06's own states, at 0 and −1, (0/−1) lies 0.15 eV above the valence-band top. The energy of so spread a hole depends on the cell. At its one k-point, the perfect crystal's highest filled level lies 0.14 eV below the valence-band top, and the hole gains up to 0.10 eV by exchange with itself."]}, "run_times": {"this_property": ["Our DFT code, r²SCAN single point, 2 runs (8 atoms): 11 s (200 k-points) and 14 s (75 k-points) on 4 vCPUs (Intel Xeon).", "Our DFT code, r²SCAN single point with band energies, 3 runs (8 atoms): from 9 s (5×5×5 k-mesh, bands at 4 k-points) to 24 s (147 k-points, bands at 70 k-points) on 4 vCPUs (Intel Xeon 6975P-C), summing to 44 s.", "Our DFT code, HSE06 single point with band energies (8 atoms, 75 k-points, bands at 3 k-points): 61 s on 16 vCPUs (AMD EPYC).", "Our DFT code, r²SCAN DFPT Γ-point phonons, permittivity and Born charges with their ground state (8 atoms, 200 k-points, further k-points of its own for the field's response): 5.5 min on 4 vCPUs (Intel Xeon Platinum 8488C).", "pydefect, finite-size charge corrections, 8 runs: 2 to 3 s each on 4 vCPUs, summing to 17 s.", "Its runs, timed or not, include those on the perfect crystal, and the semilocal search for the defect's structures."]}}